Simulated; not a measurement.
{"formula": "Ga5P3Se3", "space_group": "Pmm2", "property": "point defect", "of": {"defect": "N on Se's site", "site": ["Se", "2h", 0.5, 0.3412, 0.7306]}, "method": {"name": "HSE06 supercell at one k-point, with the atoms held where r²SCAN left them after a search in PBEsol, and corrected for its size", "program": "VASP 6.6.1, with our DFT code for the band gap and the permittivities, and pydefect 0.10.1 for the correction", "known_error": "Only two deep acceptors' levels were checked, which were 0.06 and 0.13 eV deeper than measured; it binds localised holes less deeply than our study in r²SCAN, by up to 2 eV in the widest gaps."}, "notes": ["Only the nearest neighbours are listed, so longer bonds may be left out."], "caution": "Some of these results are doubtful; see the notes after them.", "structure": {"cell": {"a": 3.86, "b": 11.578, "c": 5.509}, "sites": [["Ga", "1a", 0, 0, 0], ["Ga", "2g", 0, 0.3365, 0.0084], ["Ga", "2h", 0.5, 0.1632, 0.4969], ["P", "1c", 0.5, 0, 0.7516], ["P", "2g", 0, 0.1667, 0.2493], ["Se", "1b", 0, 0.5, 0.2591], ["Se", "2h", 0.5, 0.3412, 0.7306]], "relaxed_in": "r²SCAN", "starting_structure": "a calculated one, made by putting other elements into a structure from the Materials Project or the Crystallography Open Database and relaxing it with the learned potential PET-OMat"}, "values": {"host_band_gap_eV": 1.59, "stable_charges": [1, 0, -1], "further_charges_may_be_stable": true, "transition_levels": [{"charges": "+1/0", "above_valence_band_eV": 0.21, "below_conduction_band_eV": 1.38}, {"charges": "0/-1", "above_valence_band_eV": 0.37, "below_conduction_band_eV": 1.22}]}, "ground_state": {"method": "r²SCAN", "program": "our DFT code", "energy_above_hull_meV_per_atom": 6, "magnetic_order": "none"}, "notes_on_the_results": {"notes": ["Charges from +1 to −1 were calculated, in a supercell of 55 atoms whose images lie 9.5 Å apart. There, at one mean-value k-point, away from Γ, VASP relaxed ten defect structures with PBEsol, and then, with r²SCAN, the best at each charge that the defect held. A relaxation stops, often at its first step in the second functional, once it is predicted to gain under 4 meV more in the first or 8 meV in the second, and that gain is counted. One that runs out of steps may have up to 50 meV left. The size correction (after Kumagai and Oba) uses a static permittivity of 10.4 to 11.9 by axis. Of two sites it is on the one that is lowest at a charge of −1, by 1.21 eV in PBEsol. Its other charges were started only there, and on another site its levels may differ.", "VASP then ran HSE06 on four of the defect's structures and on the perfect cell, with the atoms held. Those are the states that were stable in r²SCAN or might become so, and the hybrid hasn't tested any other charge. The valence-band top is the perfect cell's highest level, moved by r²SCAN's step from its k-point to the true top, and the gap of 1.6 eV is HSE06's by our DFT code.", "As the Fermi level rises through the gap, the defect's charge goes from +1 to 0, then −1. (+1/0) lies 0.21 eV above the valence-band top and 1.38 eV below the conduction-band bottom. (0/−1) lies 0.37 eV above the valence-band top and 1.22 eV below the conduction-band bottom.", "Counting from the valence-band top, the study from r²SCAN's energies, in the same gap, has (0/−1) at 0.49 eV. That study's energy at a charge of 0 isn't plain r²SCAN's, whose self-interaction tends to spread a carrier. The trapped hole's energy is taken from its orbital, as calculated in the same structure without that carrier.", "At a charge of −1, it has 3 Ga at 1.91 Å, where Se had 3 Ga at 2.43 to 2.46 Å, and lies 0.6 Å off the site. At a charge of 0, with one unpaired electron and 79% of the atoms' spin on two Se, it has 3 Ga at 1.90 Å, where Se had 3 Ga at 2.43 to 2.46 Å, and lies 0.5 Å off the site. At a charge of +1, it has 3 Ga at 1.89 Å, where Se had 3 Ga at 2.43 to 2.46 Å, and lies 0.6 Å off the site, and 2 Se atoms have moved 0.7 to 0.8 Å towards the defect's site, and two Se have formed a bond of 2.46 Å.", "With self-interaction taken out, the study in r²SCAN traps a hole 0.49 eV from the valence-band top, at a charge of 0. Methods can differ by half an eV or more on such a carrier, even on one structure.", "No starting structure put a second hole into the first one's distortion, so a state with two may lie lower than any here, which would deepen its level or add one.", "The charge 0 is stable by only 0.08 eV, which is within this method's error, so it may not be stable at all.", "The remaining notes are on the crystal's structure and ground state.", "At its size, the gap in r²SCAN is typically 20 to 40% too narrow, by our tests, and can be under half the real one."]}, "run_times": {"this_property": ["Our DFT code, r²SCAN single point (11 atoms, 32 k-points): 10 s on 4 vCPUs (AMD EPYC).", "Our DFT code, HSE06 single point with band energies (11 atoms, 64 k-points, bands at 4 k-points): 1.8 min on 16 vCPUs (AMD EPYC).", "Our DFT code, r²SCAN single point with band energies (11 atoms, 72 k-points, bands at 4 k-points): 13 s on 4 vCPUs (AMD EPYC).", "Our DFT code, r²SCAN DFPT Γ-point phonons, permittivity and Born charges with their ground state (11 atoms, 100 k-points, 384-point k-mesh for the density and further k-points of its own for the field's response): 87 s on 16 vCPUs (AMD EPYC).", "pydefect, finite-size charge corrections, 14 runs: 2 to 3 s each on 4 vCPUs (AMD EPYC), summing to 34 s.", "Its runs, timed or not, include those on the perfect crystal, and the semilocal search for the defect's structures."]}}